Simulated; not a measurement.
{"formula": "MgCdS2", "space_group": "Cm", "property": "electronic permittivity and Born charges", "method": {"name": "HSE06 perturbation theory, with the ions held, on the structure from r²SCAN", "program": "dft", "known_error": "In our tests of HSE06 on 19 crystals without moments, the electronic permittivity was typically 2% from the measured one, and at worst 35% too low."}, "notes": ["Those differ slightly, which adds to the error of any difference between the runs, and can by itself fail a check.", "The indices and the reflectance, at normal incidence, hold well below the gap and above the vibrations, and the polarisability is by Clausius and Mossotti's relation. A single permittivity is a mean over directions, and the single index and the reflectance follow from the mean electronic permittivity. The principal indices are listed lowest first, and the birefringence is their spread.", "Tensors have x along a and y in the plane of a and b, and a Born tensor is that of the atom at its site's listed position, with a row for each direction of the field. An element's sites are numbered in the structure's order.", "The structure's stability wasn't tested in HSE06.", "The remaining notes are on the crystal's structure and ground state.", "The gap in r²SCAN is typically 20 to 30% too narrow, by our tests."], "caution": "Some of these results are doubtful; see the notes after them.", "values": {"electronic_permittivity": 4.38, "refractive_index": 2.09, "principal_refractive_indices": [2.089, 2.093, 2.097], "birefringence": 0.008, "reflectance_below_the_gap": 0.125, "electronic_polarisability_Å3_per_formula_unit": 12.1, "electronic_permittivity_tensor": [[4.37, 0, -0.01], [0, 4.4, 0], [-0.01, 0, 4.37]], "born_charges_e": [{"site": "Mg1", "mean": 1.94, "tensor": [[1.9, 0, 0.17], [0, 1.91, 0], [-0.11, 0, 2.0]]}, {"site": "Mg2", "mean": 1.95, "tensor": [[1.94, 0, -0.13], [0, 1.87, 0], [0.12, 0, 2.02]]}, {"site": "Cd1", "mean": 2.11, "tensor": [[2.13, 0, -0.15], [0, 2.15, 0], [0.11, 0, 2.05]]}, {"site": "Cd2", "mean": 2.1, "tensor": [[2.12, 0, 0.12], [0, 2.16, 0], [-0.11, 0, 2.03]]}, {"site": "S1", "mean": -2.05, "tensor": [[-1.96, 0, 0.01], [0, -2.14, 0], [-0.05, 0, -2.04]]}, {"site": "S2", "mean": -2.05, "tensor": [[-2.03, 0, -0.02], [0, -2.11, 0], [-0.02, 0, -2.0]]}, {"site": "S3", "mean": -2.0, "tensor": [[-2.08, 0, 0], [0, -1.9, 0], [0.04, 0, -2.01]]}, {"site": "S4", "mean": -1.99, "tensor": [[-2.01, 0, 0.01], [0, -1.93, 0], [0.04, 0, -2.04]]}]}, "structure": {"cell": {"a": 13.527, "b": 4.083, "c": 7.053, "beta": 100.11}, "sites": [["Mg", "2a", 0, 0, 0], ["Mg", "2a", 0.2528, 0, 0.754], ["Cd", "2a", 0.5027, 0, 0.5044], ["Cd", "2a", 0.7496, 0, 0.2451], ["S", "2a", 0.0692, 0, 0.7013], ["S", "2a", 0.3116, 0, 0.4454], ["S", "2a", 0.5583, 0, 0.178], ["S", "2a", 0.816, 0, 0.9287]], "relaxed_in": "r²SCAN", "starting_structure": "a calculated one from the Alexandria database"}, "ground_state": {"method": "r²SCAN", "program": "dft", "energy_above_hull_meV_per_atom": 17, "magnetic_order": "none"}, "notes_on_the_results": {"notes": ["The field's k-mesh was a little too coarse. So HSE06's response is corrected by two thirds of the change that r²SCAN shows from that mesh to a converged one, since HSE06's electronic permittivity changed by about that share in our tests. Uncorrected, the mean electronic permittivity is 4.31."]}, "run_times": {"this_property": ["HSE06 single point (8 atoms, 24 k-points): 13 s on 16 vCPUs (AMD EPYC).", "HSE06 DFPT permittivity and Born charges with their ground state (8 atoms, 24 k-points): 8.2 min on 16 vCPUs (AMD EPYC).", "r²SCAN DFPT permittivity and Born charges with their ground state (8 atoms, 24 k-points): 80 s on 4 vCPUs (AMD EPYC).", "r²SCAN DFPT permittivity and Born charges with their ground state (8 atoms, 80 k-points, further k-points of its own for the field's response): 27 s on 16 vCPUs (AMD EPYC).", "Together these used 2.5 vCPU-hours."]}}